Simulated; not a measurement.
{"formula": "SiC", "space_group": "R3m", "property": "piezoelectric response", "method": {"name": "r²SCAN, from the Berry phases and stresses of strained cells, the Born charges and the vibrations at Γ, at 0 K", "program": "our DFT code", "known_error": "In our tests of r²SCAN on three crystals like wurtzite, d₃₃ was 2 to 20% from the measured one, and a soft crystal's coefficients, or those whose electrons' and atoms' parts largely cancel, can be much further off."}, "notes": ["The coefficients are the independent ones of one domain, in Voigt's notation, with x along a and y in the plane of a and b. e is for a held strain, and d for a free crystal.", "The remaining notes are on the crystal's structure and ground state.", "The gap in r²SCAN is typically 20 to 30% too narrow, by our tests."], "caution": "Some of these results are doubtful; see the notes after them.", "structure": {"cell": {"a": 3.079, "c": 52.864}, "sites": [["Si", "3a", 0, 0, 0], ["Si", "3a", 0, 0, 0.0953], ["Si", "3a", 0, 0, 0.2381], ["Si", "3a", 0, 0, 0.381], ["Si", "3a", 0, 0, 0.5238], ["Si", "3a", 0, 0, 0.6191], ["Si", "3a", 0, 0, 0.8095], ["C", "3a", 0, 0, 0.0357], ["C", "3a", 0, 0, 0.131], ["C", "3a", 0, 0, 0.2739], ["C", "3a", 0, 0, 0.4168], ["C", "3a", 0, 0, 0.5595], ["C", "3a", 0, 0, 0.6548], ["C", "3a", 0, 0, 0.8453]], "relaxed_in": "r²SCAN", "starting_structure": "a calculated one from the Materials Project"}, "values": {"largest_longitudinal_e_C_per_m2": 0.03, "largest_longitudinal_d_pC_per_N": 0.1, "largest_shear_d_pC_per_N": 0.2, "size_of_hydrostatic_d_pC_per_N": 0.0, "largest_longitudinal_g_mV_m_per_N": 0.9, "largest_thickness_coupling_k2_percent": 0.0, "largest_shear_thickness_coupling_k2_percent": 0.0, "largest_clamped_film_e31f_C_per_m2": 0.02, "largest_harvesting_figure_GPa": 0.0, "e_C_per_m2": {"e15": 0.03, "e22": -0.01, "e31": 0.0, "e33": 0.02}, "d_pC_per_N": {"d15": 0.2, "d22": 0.0, "d31": 0.0, "d33": 0.0}, "elastic_constants_GPa": {"C11": 523, "C12": 110, "C13": 52.1, "C33": 576, "C44": 175, "C14": 7.9}}, "ground_state": {"method": "r²SCAN", "program": "our DFT code", "energy_above_hull_meV_per_atom": 0, "magnetic_order": "none"}, "notes_on_the_results": {"notes": ["The longitudinal e is largest in size along (x, y, z) = (0.00, −0.77, 0.64), at +0.03 C/m². Of that, +0.39 comes from the electrons with the atoms held, and −0.36 from the atoms' shifts, to which the vibration at 800 cm⁻¹ (70% C and 30% Si, by kinetic energy) gives −0.44.", "A plate's most nearly longitudinal thickness vibration has a coupling k² of under 0.1%, however the plate is cut. A shear thickness vibration's k² is under 0.1% in any cut.", "In a film that its substrate holds in the plane, the transverse coefficient e₃₁,f, which is the charge on its faces for a stretch in the plane, is up to 0.02 C/m² in size, with the film's normal along (x, y, z) = (0.00, 0.83, 0.56). The harvesting figure e₃₁,f²/ε is under 0.1 GPa.", "In size, the largest longitudinal d is 0.1 pC/N, along (x, y, z) = (0.00, −0.80, 0.60). The largest voltage coefficient g of a plate with electrodes on its faces, which is d over the free crystal's permittivity, both along its normal, is 0.9 mV m/N, along (x, y, z) = (0.00, −0.80, 0.59). The largest shear coefficient of any cut is 0.2 pC/N in size, with the field along a, and the shear in a plane that contains the field. The hydrostatic coefficient, which is the polarisation that an equal pressure on all sides gives, is 0.0 pC/N in size. For a field along the polar axis, in whichever sense gives the larger result, the least of the three principal strain coefficients is 0.0 pC/N. That is no further from zero than its error of 0.8 pC/N, so its sign isn't settled.", "No total e here reaches 0.1 C/m², and two programs' values can differ by 0.02 C/m², so e and the figures that follow from it are rough.", "The remaining notes are on the crystal's structure and ground state.", "Another structure of this formula is level with the crystal within the error of its estimate. The estimate rests on a stored DFT result in VASP's r²SCAN, shifted by a fit to the scale of our DFT code's r²SCAN. Only the shift depends on a structure that a learned potential relaxed."]}, "run_times": {"this_property": ["Our DFT code, r²SCAN DFPT Γ-point phonons, permittivity and Born charges with their ground state (14 atoms, 64 k-points, further k-points of its own for the field's response): 23 s on 16 vCPUs (AMD EPYC).", "Our DFT code, r²SCAN single point with Berry-phase polarisation (14 atoms, 8×8×8 k-mesh): 31 s on 4 vCPUs (AMD EPYC).", "Our DFT code, r²SCAN single point with Berry-phase polarisation, 4 runs (14 atoms, 8×8×8 k-mesh): 19 to 21 s each on 16 vCPUs (AMD EPYC), summing to 79 s.", "Together these used 29 vCPU-minutes."]}}